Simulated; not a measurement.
{"formula": "MgPt7Ge2Bi2", "space_group": "I4/mmm", "property": "electric field gradients and quadrupole couplings", "method": {"name": "r²SCAN", "program": "dft", "known_error": "These runs use's own PAW data, which differ from the ground state's."}, "notes": ["Spin–orbit coupling is left out, which can move the gradients at and beside Pt and Bi. In our tests it moved some heavy elements' by next to nothing, and Bi's in Bi₂Se₃ by over half."], "structure": {"cell": {"a": 3.949, "c": 30.295}, "sites": [["Mg", "2a", 0, 0, 0], ["Pt", "2b", 0, 0, 0.5], ["Pt", "4e", 0, 0, 0.304], ["Pt", "8g", 0, 0.5, 0.0666], ["Ge", "4e", 0, 0, 0.384], ["Bi", "4e", 0, 0, 0.2104]], "relaxed_in": "r²SCAN", "starting_structure": "a calculated one from the Alexandria database"}, "values": {"sites": {"Mg": {"Vzz_1e21_V_per_m2": -0.28, "asymmetry": 0.0, "isotope": "25Mg", "quadrupole_coupling_size_MHz": 1.35, "highest_NQR_line_MHz": 0.405}, "Pt1": {"Vzz_1e21_V_per_m2": -17.0, "asymmetry": 0.0}, "Pt2": {"Vzz_1e21_V_per_m2": -26.7, "asymmetry": 0.0}, "Pt3": {"Vzz_1e21_V_per_m2": 11.4, "asymmetry": 0.58}, "Ge": {"Vzz_1e21_V_per_m2": -9.6, "asymmetry": 0.0, "isotope": "73Ge", "quadrupole_coupling_size_MHz": 45.5, "highest_NQR_line_MHz": 7.58}, "Bi": {"Vzz_1e21_V_per_m2": -9.1, "asymmetry": 0.0, "Vzz_axis": "along c (towards a neighbouring Pt)", "isotope": "209Bi", "quadrupole_coupling_size_MHz": 92.9, "highest_NQR_line_MHz": 15.5}}}, "ground_state": {"method": "r²SCAN", "program": "dft", "energy_above_hull_meV_per_atom": 69, "magnetic_order": "none"}, "notes_on_the_results": {"notes": ["The gradients are for atoms at rest. Vzz is the tensor's principal value of largest size. A coupling is the size of eQVzz/h, for the isotope's tabulated quadrupole moment Q (Stone, IAEA, INDC(NDS)-0833, 2021, and for Bi arXiv:2503.19488). A site's number counts its element's sites in the structure's order.", "By Löwdin's projections in the DFT code, Bi's p orbital along the axis of Vzz holds 1.02 electrons, and the two across it 0.99 each on average. These counts move charge from anions to cations, so they compare only between sites with like neighbours, and to about 0.03 electron. In our tests an imbalance of under 0.2 electron followed the gradient poorly.", "The gradient at Pt1, Pt2 and Pt3 is what is left of large parts that cancel.", "At Mg, Pt1, Pt2, Pt3 and Ge, a coarser mesh of k-points may change the gradient by up to a quarter, or by 0.04 × 10²¹ V/m² where it is small.", "We haven't compared a gradient at Pt1, Pt2 and Pt3 with measurement, so the known error doesn't cover it."]}, "run_times": {"this_property": ["r²SCAN single point with electric field gradients (12 atoms, 1,024 k-points): 46 s on 4 vCPUs (Intel Xeon).", "r²SCAN single point with electric field gradients on a coarser k-mesh as a check (12 atoms, 400 k-points): 55 s on 4 vCPUs (Intel Xeon).", "r²SCAN single point (12 atoms, 400 k-points): 66 s on 4 vCPUs (Intel Xeon).", "Together these used 11 vCPU-minutes."]}}